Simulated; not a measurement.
{"formula": "Sc2HfAuN", "space_group": "P4/mmm", "property": "optical response and colour of a metal", "method": {"name": "r²SCAN", "program": "dft", "known_error": "In our tests on 21 metals, its reflectance near 633 nm missed the measured one by 4 percentage points in the median, but by 19 to 28 in copper, TiN and AuAl₂, and in an earlier test by 38 in VN."}, "notes": ["The spectrum is that of independent particles, without local fields or spin–orbit coupling. The free electrons' damping isn't calculated, but taken as 0.1 eV. The transitions between bands are smeared by 0.1 eV, and their lifetimes, which would smooth peaks and dips, are left out.", "A reflectance is a flat surface's at normal incidence, and the colour is that of its mirror reflection in daylight. They and ε are means over polarisations. The film is free-standing and has that mean ε, and the sunlight is AM1.5G. The sphere is far smaller than the wavelength, and a value for a range is a mean over photon energy. The dip is the lowest clear local minimum from 390 to 750 nm, and its place is only rough.", "r²SCAN puts the filled d bands of Au too high, so any transitions from them begin too low, in a true metal by some tenths of an eV.", "The lowest plasmon is taken as the first energy at which ε₁ rises through zero with an ε₂ under 2, or under 5 if that zero is sharp. The strongest peak of energy loss can lie far higher. Over 8 eV ε₁ often grazes zero, so the plasmon can be many eV wide, and another zero could have counted. Its energy hasn't been tested against measurement."], "structure": {"cell": {"a": 4.358, "c": 4.405}, "sites": [["Sc", "2e", 0, 0.5, 0.5], ["Hf", "1a", 0, 0, 0], ["Au", "1c", 0.5, 0.5, 0], ["N", "1b", 0, 0, 0.5]], "relaxed_in": "r²SCAN", "starting_structure": "a calculated one from the Alexandria database"}, "values": {"unscreened_plasma_energy_of_free_electrons_eV": 2.48, "polarisation_of_plasmon_and_onset": "none, as they are those of the mean ε", "lowest_plasmon_eV": 9.62, "interband_onset_eV": null, "reflectance_percent": {"450 nm": 54, "550 nm": 47, "633 nm": 41, "650 nm": 39}, "permittivity_at_633_nm": {"ε1": 12, "ε2": 12}, "dip_in_reflectance": {"wavelength_nm": 670, "reflectance_percent": 38}, "interband_ε2": {"0.5 eV": 33, "0.75 eV": 18, "1 eV": 16, "1.25 eV": 15, "1.5 eV": 15, "2 eV": 13, "3 eV": 8.9, "5 eV": 8.0}, "colour_CIELAB": {"L*": 74, "a*": -4, "b*": -7, "C*": 8}, "sunlight_absorbed_by_an_opaque_piece_percent": 54, "daylight_through_a_10_nm_film_percent": 24, "width_of_hyperbolic_range_eV": 0.0, "absorption_of_a_small_sphere_in_water_um2_per_um3": {"400 to 700 nm": 15, "700 to 1350 nm": 6.2}, "mean_interband_ε2_from_800_to_2500_nm": 18}, "ground_state": {"method": "r²SCAN", "program": "dft", "energy_above_hull_meV_per_atom": 35, "magnetic_order": "none"}, "notes_on_the_results": {"notes": ["The free electrons' plasma energy is 2.48 eV (2.4 across c and 2.6 along c). The mean ε₁ first rises through zero at 0.71 eV, but with an ε₂ of 20 that is too damped to count as a plasmon. The lowest zero that is sharp, or has little loss, is the plasmon at 9.62 eV.", "Up to 8 eV, the mean ε₂ of the transitions between bands has local peaks of 23 at 2.4 eV, 11 at 3.9 eV and 12 at 6.0 eV. It is already over 1 at 0.3 eV, the lowest energy that is looked at, so no onset is given. A clear window, in which it stays under 1 just above the plasmon, is looked for only where the plasmon lies under 5 eV.", "Between 0.5 and 5 eV, a small sphere of it in water absorbs with its most prominent peak at 3.15 eV, where its cross-section for each volume is 49 μm² per μm³ and ε is −1.5 + 6.1i for the polarisation that absorbs most. The sphere's plasmon needs ε₁ near −3.5 and a small ε₂."]}, "run_times": {"this_property": ["r²SCAN single point with independent-particle optics (5 atoms, 686 k-points, 78 bands, k·p interpolation between the k-points): 29 s on 4 vCPUs (AMD EPYC)."]}}